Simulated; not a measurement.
{"formula": "Sb4Se3S3", "space_group": "Pmc2_1", "property": "point defect", "of": {"defect": "interstitial H"}, "method": {"name": "DD-RSH-CAM supercell at one k-point, with the atoms held where r²SCAN+rVV10 left them after a search in PBEsol, and corrected for its size", "program": "VASP 6.6.1, with our DFT code for the band gap and the permittivities, and pydefect 0.10.1 for the correction", "known_error": "Hydrogen's levels were 0.13 eV from measured ones on average in eight semiconductors."}, "notes": ["Charges from +1 to −1 were calculated, in a supercell of 60 atoms whose images lie 11.4 Å apart. There, at one mean-value k-point, away from Γ, VASP relaxed twelve defect structures with PBEsol, and then, with r²SCAN+rVV10, the best at each charge that the defect held. A relaxation stops, often at its first step in the second functional, once it is predicted to gain under 4 meV more in the first or 8 meV in the second, and that gain is counted. One that runs out of steps may have up to 50 meV left. The size correction (after Kumagai and Oba) uses a static permittivity of 12 to 130 by axis.", "Only its likeliest places were calculated, so a lower one may have been missed. Only the nearest neighbours are listed, so longer bonds may be left out.", "The remaining notes are on the crystal's structure and ground state.", "Without spin–orbit coupling, a narrow gap in r²SCAN+rVV10 of a compound of Sb, Te, Hg or Tl can be too wide as well as too narrow."], "structure": {"cell": {"a": 3.913, "b": 11.407, "c": 11.611}, "sites": [["Sb", "2a", 0, 0.0885, 0], ["Sb", "2a", 0, 0.2937, 0.3222], ["Sb", "2b", 0.5, 0.2098, 0.6225], ["Sb", "2b", 0.5, 0.4212, 0.9395], ["Se", "2a", 0, 0.049, 0.6869], ["Se", "2a", 0, 0.3815, 0.5285], ["Se", "2b", 0.5, 0.1233, 0.4152], ["S", "2a", 0, 0.3099, 0.8472], ["S", "2b", 0.5, 0.1968, 0.0932], ["S", "2b", 0.5, 0.4454, 0.2651]], "relaxed_in": "r²SCAN+rVV10", "starting_structure": "a calculated one from the Materials Project"}, "values": {"host_band_gap_eV": 1.44, "stable_charges": [1, -1], "transition_levels": [{"charges": "+1/-1", "above_valence_band_eV": 1.15, "below_conduction_band_eV": 0.29}]}, "ground_state": {"method": "r²SCAN+rVV10", "program": "our DFT code", "energy_above_hull_meV_per_atom": 7, "magnetic_order": "none"}, "notes_on_the_results": {"notes": ["VASP then ran DD-RSH-CAM on two of the defect's structures and on the perfect cell, with the atoms held. Those are the states that were stable in r²SCAN or might become so, and the hybrid hasn't tested any other charge. The valence-band top is the perfect cell's highest level, moved by r²SCAN's step from its k-point to the true top, and the gap of 1.4 eV is DD-RSH-CAM's by our DFT code. These values leave out spin–orbit coupling, which narrows the ground state's gap by 0.05 eV. DD-RSH-CAM's share of exact exchange falls from 100% at short range to 7% at long range, which is the inverse of the crystal's electronic permittivity, and is half way between at 0.4 Å.", "As the Fermi level rises through the gap, the defect's charge goes from +1 to −1. (+1/−1) lies 1.15 eV above the valence-band top and 0.29 eV below the conduction-band bottom. It takes more than one electron at once (negative U), and there the charge 0 lies 0.29 eV higher by a hydrogen-like estimate.", "Counting from the valence-band top, the study from r²SCAN+rVV10's energies, in HSE06's gap of 1.5 eV, has (+1/−1) at 1.11 eV. That puts (+1/−1) 0.38 eV below HSE06's conduction-band bottom.", "At a charge of +1, it has 1 S at 1.36 Å. At a charge of −1, it has 1 Sb at 1.77 Å, and one Sb atom has moved 0.9 Å towards it."]}, "run_times": {"this_property": ["Our DFT code, r²SCAN DFPT permittivity and Born charges with their ground state (20 atoms, 40 k-points, 160-point k-mesh for the density and further k-points of its own for the field's response): 30 min on 4 vCPUs (Intel Xeon Platinum 8375C).", "Our DFT code, RPA@r²SCAN dielectric matrix at one q-point with its ground state (20 atoms, 2 k-points, 2,162 empty bands, 100 eV screening cutoff): 2.0 min on 16 vCPUs (Intel Xeon).", "Our DFT code, DD-RSH-CAM single point (20 atoms, 32 k-points): 1.8 min on 32 vCPUs (AMD EPYC).", "Our DFT code, DD-RSH-CAM's screened stand-in single point with band energies (20 atoms, 32 k-points, bands at 2 k-points): 3.0 min on 32 vCPUs (Intel Xeon).", "Our DFT code, r²SCAN single point, 2 runs (20 atoms): 11 s (20 k-points) and 1.7 min (90 k-points) on 4 vCPUs.", "Our DFT code, r²SCAN single point with band energies, 3 runs (20 atoms): from 8 s (48 k-points, bands at 4 k-points) to 37 s (20 k-points, bands at 60 k-points) on 16 vCPUs, summing to 73 s.", "Our DFT code, r²SCAN single point with band energies (20 atoms, 20 k-points, bands at 13 k-points): 23 s on 4 vCPUs (AMD EPYC 9R45).", "Our DFT code, HSE06 single point with band energies (20 atoms, 32 k-points, bands at 2 k-points): 2.9 min on 32 vCPUs (AMD EPYC).", "Our DFT code, r²SCAN DFPT Γ-point phonons, permittivity and Born charges with their ground state (20 atoms, 40 k-points, 160-point k-mesh for the density and further k-points of its own for the field's response): 13 s on one H100 GPU.", "Our DFT code, r²SCAN DFPT Γ-point phonons with their ground state (20 atoms, 162 k-points): 4.8 min on 16 vCPUs (AMD EPYC).", "pydefect, finite-size charge corrections, 14 runs: 2 to 3 s each on 4 vCPUs, summing to 30 s.", "Its runs, timed or not, include those on the perfect crystal, and the semilocal search for the defect's structures."]}}